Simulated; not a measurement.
{"formula": "CuBi", "space_group": "Pmma", "property": "Bader charges", "method": {"name": "r²SCAN+rVV10, with Bader's analysis of the density", "program": "our DFT code", "known_error": "In our tests on over 100 crystals, our DFT code's and VASP's mean charges of an element differed by 0.01 e in the median, and by about 0.3 e at most, in perchlorates, where our DFT code's match a calculation with all the electrons."}, "notes": ["Sites are numbered by element in the order of the structure's list, and are given only where an element's atoms differ by 0.05 e or more.", "A Bader charge is not an oxidation state: in a salt it's usually smaller, and in an alloy it also counts how the atoms share the space.", "Our own script averages the atoms' charges, and gives any maximum of the density on a bond between two like atoms of a non-metal or metalloid to those atoms.", "Electrons between the atoms, as in an electride, count as an atom's unless the density has a maximum there.", "The values leave out spin–orbit coupling.", "The remaining notes are on the crystal's structure and ground state.", "The measured crystal that matches it was made under high pressure, and may be only metastable at normal pressure."], "caution": "The crystal's structure or ground state is in some doubt; see the notes after the results.", "values": {"mean_charges_e": {"Cu": -0.08, "Bi": 0.08}, "charges_of_unlike_sites_e": {"Cu1": -0.06, "Cu2": -0.11, "Bi1": 0.0, "Bi2": 0.17}, "mean_basin_volumes_Å3": {"Cu": 13.1, "Bi": 30.2}}, "structure": {"cell": {"a": 5.12, "b": 4.217, "c": 8.024}, "sites": [["Cu", "2a", 0, 0, 0], ["Cu", "2f", 0.25, 0.5, 0.0784], ["Bi", "2e", 0.25, 0, 0.3115], ["Bi", "2f", 0.25, 0.5, 0.7459]], "relaxed_in": "r²SCAN+rVV10", "starting_structure": "a measured one from the Crystallography Open Database"}, "ground_state": {"method": "r²SCAN+rVV10", "program": "our DFT code", "energy_above_hull_meV_per_atom": 78, "magnetic_order": "none"}, "notes_on_the_results": {"notes": ["The remaining notes are on the crystal's structure and ground state.", "Learned potentials relaxed some other structures of this formula and put them higher, and DFT didn't calculate them, so one may still be lower."]}, "run_times": {"this_property": ["Our DFT code, r²SCAN+rVV10 single point with Bader charges (8 atoms, 480 k-points): 26 s on 4 vCPUs (AMD EPYC)."]}}